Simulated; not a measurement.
{"formula": "Cs2VTe2S", "space_group": "C2/m", "property": "effective masses", "method": {"name": "r²SCAN+rVV10 without spin–orbit coupling or phonons, as the bare bands' conductivity masses, averaged over each edge's carriers at 300 K", "program": "The DFT code and BoltzTraP2 26.3.1"}, "notes": ["A carrier's mass is the harmonic mean over directions.", "The distance to the next band is the least at one k-point, among the states within 0.1 eV of the edge.", "Spin–orbit coupling on its heavy atoms can change the masses markedly.", "Values are capped at 50 mₑ. A heavier mass is only rough, and the interpolation's noise can make it far too light.", "Coordinates of k are in the reciprocal axes of the conventional cell.", "The remaining notes are on the crystal's structure and ground state.", "Without spin–orbit coupling, a narrow gap in r²SCAN+rVV10 of a compound of Sb, Te, Hg or Tl can be too wide as well as too narrow."], "caution": "Some of these results are doubtful; see the notes after them.", "values": {"electron_mass_mₑ": 2.1, "electron_masses_by_direction_mₑ": {"at 19° from the normal to the ab plane": 1.2, "at 19° from a": 2.7, "along b": 5.0}, "electron_density_of_states_mass_mₑ": 2.1, "effective_density_of_conduction_states_at_300_K_per_cm3": 7.5e+19, "conduction_bottom_at": "Γ", "distance_to_the_next_conduction_band_eV": 0.47, "hole_mass_mₑ": 7.4, "hole_masses_by_direction_mₑ": {"along b": 2.8, "at 2° from c": 27, "at 2° from the normal to the bc plane": "over 50"}, "hole_density_of_states_mass_mₑ": 9.3, "effective_density_of_valence_states_at_300_K_per_cm3": 7.1e+20, "valence_top_at": "zone-boundary point k = (0.5, 0.5, −0.5)", "distance_to_the_next_valence_band_eV": 0.4}, "structure": {"cell": {"a": 14.934, "b": 7.61, "c": 10.794, "beta": 128.14}, "sites": [["Cs", "4i", 0.0808, 0, 0.3335], ["Cs", "4i", 0.2687, 0, 0.168], ["V", "4i", 0.4066, 0, 0.8494], ["Te", "4i", 0.2077, 0, 0.7631], ["Te", "4i", 0.4078, 0, 0.6189], ["S", "4g", 0, 0.2663, 0]], "relaxed_in": "r²SCAN+rVV10", "starting_structure": "a calculated one from the Open Quantum Materials Database"}, "ground_state": {"method": "r²SCAN+rVV10", "program": "dft", "energy_above_hull_meV_per_atom": 68, "magnetic_order": "none"}, "notes_on_the_results": {"notes": ["Holes, whose edge lies at the zone-boundary point k = (0.5, 0.5, −0.5): 2.81 mₑ along b, 26.7 at 2° from c and 74 at 2° from the normal to the bc plane, with a harmonic mean of 7.37. Their density-of-states mass, with all bands and valleys, is 9.33 mₑ. At the edge's own wavevector, the next band lies 0.58 eV lower. Among the states within 0.1 eV of the edge, that vertical distance falls to about 0.40 eV.", "HSE06 puts the valence top at zone-boundary point k = (1, 0, −0.5), so the holes' masses may differ from these.", "The gap of these bands, 0.85 eV, is well under HSE06's with spin–orbit coupling, 1.79, so their edges may be other states than the real ones, or have other shapes."], "on_the_method": {"known_error": "We have no test on bands as narrow as its holes', whose masses depend strongly on the functional, and whose real carriers often hop as small polarons."}}, "run_times": {"this_property": ["r²SCAN+rVV10 single point with band energies, 5 runs (12 atoms, 48 k-points): from 6 s (bands at 37 k-points) to 42 s (bands at 320 k-points) on 16 vCPUs, summing to 2.0 min.", "BoltzTraP2, band interpolation and Boltzmann transport (12 atoms, 5 bands, 359 irreducible k-points): 3 s on 4 vCPUs (AMD EPYC).", "Together these used 33 vCPU-minutes."]}}